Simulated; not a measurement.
{"formula": "Mg5Rh2Pd", "space_group": "Pbam", "property": "orbital make-up of the electronic states", "method": {"name": "r²SCAN, with Löwdin's projections of the states", "program": "our DFT code", "known_error": "In our tests on 61 crystals, our DFT code and VASP agreed within 0.05 eV on a centre and 1 point on a share nine times in ten, but another choice of orbitals often changes a share by 10 to 60% of itself, and typically moves a centre by 0.1 eV, or by 0.3 for an early metal's d and 0.7 for a metal's p."}, "notes": ["Our DFT code projects the states on free atoms' orbitals, made orthogonal by Löwdin's method, and our own script averages over energy, so counts and shares are approximate.", "A shell's centre is the mean energy of the middle 80% of its filled states, over all its element's atoms, and its marks are the means around their 10% and 90% points. Its count includes its share of the bonds, so a formally empty shell has one too.", "Energies are from the Fermi level, and states are counted down to −12 eV. A shell may have gaps between its marks, so its centre is a mean and needn't be a level. Weight in a distant band can pull a mark far out, and the centre too.", "Densities of states are of both spins, and are converged to about 5%, except beside narrow peaks and in dips. Those at the Fermi level are averaged over about 0.1 eV, so beside a steep edge they take in its tail."], "caution": "Some of these results are doubtful; see the notes after them.", "values": {"filled_shells": {"Rh 4d": {"electrons_per_atom": 9.0, "centre_eV": -2.1, "lower_mark_eV": -3.4, "upper_mark_eV": -1.1}, "Pd 4d": {"electrons_per_atom": 9.7, "centre_eV": -3.57, "lower_mark_eV": -4.4, "upper_mark_eV": -2.2}}, "states_at_the_fermi_level_per_eV_per_atom": 0.47, "mean_states_per_eV_per_atom_in_ranges_from_the_fermi_level": {"−1.5 to 0 eV": 0.43, "−0.3 to 0 eV": 0.38, "0 to 0.3 eV": 0.49, "0 to 1.5 eV": 0.36}, "shares_at_the_fermi_level_percent": {"Rh 4d": 37, "Pd 4d": 4, "the rest": 59}, "states_at_the_fermi_level_per_eV_per_atom_of_its_element": {"Rh 4d": 0.69, "Pd 4d": 0.16}}, "structure": {"cell": {"a": 5.532, "b": 10.784, "c": 4.362}, "sites": [["Mg", "2a", 0, 0, 0], ["Mg", "4g", 0.1138, 0.2651, 0], ["Mg", "4h", 0.174, 0.608, 0.5], ["Rh", "4h", 0.1647, 0.8632, 0.5], ["Pd", "2c", 0, 0.5, 0]], "relaxed_in": "r²SCAN", "starting_structure": "a calculated one from the Alexandria database"}, "ground_state": {"method": "r²SCAN", "program": "our DFT code", "energy_above_hull_meV_per_atom": 43, "magnetic_order": "none"}, "notes_on_the_results": {"notes": ["Within 1.5 eV of the Fermi level the density of states, per eV and atom and averaged over about 0.1 eV, is highest (1.03) at the lower end of that range. Within 1.5 eV of the Fermi level it is lowest (0.19) at −0.55 eV.", "The rest of the states lies in shells that aren't named, such as most elements' outer s, or in no orbital, as between the atoms. At the Fermi level it is so large that the named shells are a poor description. Most metals' empty p shells aren't projected on, so their neighbours' counts and shares take in part of that weight."]}, "run_times": {"this_property": ["Our DFT code, r²SCAN single point with density of states (16 atoms, 224 k-points, 1,080-point k-mesh for the density of states): 40 s on 16 vCPUs (AMD EPYC)."]}}